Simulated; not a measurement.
{"series": "Wet etching of YF₂(H₂O)–OY(OH)₂(H₂O), with 3 further water molecules", "what_changes": "the etchant", "about": "These values are gathered from the members' own records, and the series may have further members that aren't given here. A pair of members is compared in the methods that have both. The methods disagree on it if two put it in opposite orders, each by more than any stated margin, and it's otherwise too close to tell if one is within that margin. Signs are counted likewise. A percentage is null where the mean size is within the margin. Agreement between methods doesn't show that they're right.", "quantities": [{"quantity": "the free-energy barrier at 25 °C, in kJ/mol, as the largest rise from the separate reactants, their complex or an intermediate", "methods_and_checks": ["Each cluster is a free molecule, whose name gives the bond that breaks after a dash, or as atoms 1 and 2 of its SMILES, and one step's rate isn't a film's etch rate. The functionals' values are def2-TZVPD single points by PySCF 2.15.1, in SMD water unless another continuum is named, on B3LYP-D4's structures, which a learned potential proposed, and with B3LYP-D4's vibrations. Any CCSD(T) is Psi4 1.11's DLPNO, with MP2's correction to the basis limit and ωB97M-V's solvation. The separate reactants are the cluster alone, and the etchant with its waters, each at 1 mol/L but for water, which is pure. Every method's barrier is along the path whose top is the lowest found by ωB97M-V, though it may start from a minimum beside that path, and every method's highest free energy is on that same path, which needn't be the lowest by the other methods. These calculations missed their check against measurements. ωB97M-V's barriers are 13 kJ/mol (17%) off on average for molecules in water, and order 49 of 53 clearly different pairs rightly, but its differences are about as far off as the measured ones are large. Against films' etch rates it's 27 kJ/mol (30%) off for Si, Ge and their compounds, and 44 (54%) too low for metals' oxides. It orders only 24 of 35 clear pairs of films rightly, and wrongly makes nitride faster than silica in dilute HF, and Ge slower than Si in H₂O₂.", "A metal starts with at most four neighbours here, fewer than it has in many solids, and so may react far more easily than its film. Its levels include its uptake of water, which is taken to be fast, so they aren't like for like with a nonmetal's. It can take up only the case's own few waters, which it shares with any second metal, so it may still have too few.", {"for": ["HF with H₃O⁺", "HCl"], "about": "The etchant's parts start together, and the cost of bringing them together from a dilute bath is left out."}], "members": [{"member": "HF", "note": "Binding first. The cluster's form has OH(Y) and OH(Y)(Y) in place of the named form's O(Y)(Y) and OH₂(Y), since none was found that is clearly lower by ωB97M-V.", "ωB97M-V": 36.1, "PBE0-D3(BJ)": 24.5, "r²SCAN-D4": 31.1, "LC-ωPBE-D3(BJ)": 28.5, "ωB97M-V in C-PCM": 56.5}, {"member": "F⁻", "note": "Binding first. The cluster's form has OH(Y) and OH(Y)(Y) in place of the named form's O(Y)(Y) and OH₂(Y), since none was found that is clearly lower by ωB97M-V.", "ωB97M-V": 45.4, "PBE0-D3(BJ)": 37.4, "r²SCAN-D4": 36.5, "LC-ωPBE-D3(BJ)": 37.9, "ωB97M-V in C-PCM": 53.5}, {"member": "HF₂⁻", "note": "Binding first. The cluster's form has OH(Y) and OH(Y)(Y) in place of the named form's O(Y)(Y) and OH₂(Y), since none was found that is clearly lower by ωB97M-V. Its record lists a doubt.", "ωB97M-V": 28.6, "PBE0-D3(BJ)": 31.7, "r²SCAN-D4": 29.6, "LC-ωPBE-D3(BJ)": 30.3, "ωB97M-V in C-PCM": 31.5}, {"member": "HF with H₃O⁺", "note": "Binding first. Its zero leaves out the coming together of HF and H₃O⁺ from a dilute bath, whose free energy is +21 kJ/mol by ωB97M-V at 1 mol/L, from three waters round each. The cluster's form has OH(Y) and OH(Y)(Y) in place of the named form's O(Y)(Y) and OH₂(Y), since none was found that is clearly lower by ωB97M-V.", "ωB97M-V": 47.5, "PBE0-D3(BJ)": 39.7, "r²SCAN-D4": 44.1, "LC-ωPBE-D3(BJ)": 42.8, "ωB97M-V in C-PCM": 40.2}, {"member": "H₃PO₄", "note": "Binding first. The cluster's form has OH(Y) and OH(Y)(Y) in place of the named form's O(Y)(Y) and OH₂(Y), since none was found that is clearly lower by ωB97M-V. Its record lists a doubt.", "ωB97M-V": 42.0, "PBE0-D3(BJ)": 31.0, "r²SCAN-D4": 34.0, "LC-ωPBE-D3(BJ)": 36.7, "ωB97M-V in C-PCM": 63.6}, {"member": "HCl", "note": "Binding first. Its zero leaves out the coming together of Cl⁻ and H₃O⁺ from a dilute bath, whose free energy is +22 kJ/mol by ωB97M-V at 1 mol/L, from three waters round each. The cluster's form has OH(Y) and OH(Y)(Y) in place of the named form's O(Y)(Y) and OH₂(Y), since none was found that is clearly lower by ωB97M-V.", "ωB97M-V": 45.8, "PBE0-D3(BJ)": 33.0, "r²SCAN-D4": 35.3, "LC-ωPBE-D3(BJ)": 40.2, "ωB97M-V in C-PCM": 56.1}, {"member": "H₂O₂, keeping its O–O bond", "note": "Binding first. The cluster's form has OH(Y) and OH(Y)(Y) in place of the named form's O(Y)(Y) and OH₂(Y), since none was found that is clearly lower by ωB97M-V.", "ωB97M-V": 43.8, "PBE0-D3(BJ)": 37.0, "r²SCAN-D4": 36.2, "LC-ωPBE-D3(BJ)": 41.1, "ωB97M-V in C-PCM": 58.4}], "agreement": {"margin": 4.0, "all methods": {"on_each_member's_sign": {"agree": 7, "disagree": 0}, "on_each_pair's_order": {"agree": 3, "disagree": 8, "too_close_to_tell": 10}}, "PBE0-D3(BJ) against ωB97M-V": {"on_each_member's_sign": {"agree": 7, "disagree": 0}, "on_each_pair's_order": {"agree": 9, "disagree": 1, "too_close_to_tell": 11}, "mean_difference": -7.84, "mean_absolute_difference_as_percent_of_the_mean_size": 21.1, "mean_absolute_difference_in_changes_between_members_as_percent_of_their_mean_size": 76.1}, "r²SCAN-D4 against ωB97M-V": {"on_each_member's_sign": {"agree": 7, "disagree": 0}, "on_each_pair's_order": {"agree": 10, "disagree": 0, "too_close_to_tell": 11}, "mean_difference": -6.06, "mean_absolute_difference_as_percent_of_the_mean_size": 15.4, "mean_absolute_difference_in_changes_between_members_as_percent_of_their_mean_size": 61.0}, "LC-ωPBE-D3(BJ) against ωB97M-V": {"on_each_member's_sign": {"agree": 7, "disagree": 0}, "on_each_pair's_order": {"agree": 11, "disagree": 0, "too_close_to_tell": 10}, "mean_difference": -4.53, "mean_absolute_difference_as_percent_of_the_mean_size": 12.1, "mean_absolute_difference_in_changes_between_members_as_percent_of_their_mean_size": 48.3}, "ωB97M-V in C-PCM against ωB97M-V": {"on_each_member's_sign": {"agree": 7, "disagree": 0}, "on_each_pair's_order": {"agree": 7, "disagree": 2, "too_close_to_tell": 12}, "mean_difference": 10.1, "mean_absolute_difference_as_percent_of_the_mean_size": 29.5, "mean_absolute_difference_in_changes_between_members_as_percent_of_their_mean_size": 161.3}}}, {"quantity": "the path's highest free energy above the separate reactants at 25 °C, in kJ/mol", "methods_and_checks": ["Each cluster is a free molecule, whose name gives the bond that breaks after a dash, or as atoms 1 and 2 of its SMILES, and one step's rate isn't a film's etch rate. The functionals' values are def2-TZVPD single points by PySCF 2.15.1, in SMD water unless another continuum is named, on B3LYP-D4's structures, which a learned potential proposed, and with B3LYP-D4's vibrations. Any CCSD(T) is Psi4 1.11's DLPNO, with MP2's correction to the basis limit and ωB97M-V's solvation. The separate reactants are the cluster alone, and the etchant with its waters, each at 1 mol/L but for water, which is pure. Every method's barrier is along the path whose top is the lowest found by ωB97M-V, though it may start from a minimum beside that path, and every method's highest free energy is on that same path, which needn't be the lowest by the other methods. These calculations missed their check against measurements. ωB97M-V's barriers are 13 kJ/mol (17%) off on average for molecules in water, and order 49 of 53 clearly different pairs rightly, but its differences are about as far off as the measured ones are large. Against films' etch rates it's 27 kJ/mol (30%) off for Si, Ge and their compounds, and 44 (54%) too low for metals' oxides. It orders only 24 of 35 clear pairs of films rightly, and wrongly makes nitride faster than silica in dilute HF, and Ge slower than Si in H₂O₂.", "A metal starts with at most four neighbours here, fewer than it has in many solids, and so may react far more easily than its film. Its levels include its uptake of water, which is taken to be fast, so they aren't like for like with a nonmetal's. It can take up only the case's own few waters, which it shares with any second metal, so it may still have too few.", {"for": ["HF with H₃O⁺", "HCl"], "about": "The etchant's parts start together, and the cost of bringing them together from a dilute bath is left out."}], "members": [{"member": "HF", "ωB97M-V": -92.2, "PBE0-D3(BJ)": -67.0, "r²SCAN-D4": -88.1, "LC-ωPBE-D3(BJ)": -81.8, "ωB97M-V in C-PCM": -125.4}, {"member": "F⁻", "ωB97M-V": -39.1, "PBE0-D3(BJ)": -25.1, "r²SCAN-D4": -48.6, "LC-ωPBE-D3(BJ)": -29.8, "ωB97M-V in C-PCM": -101.3}, {"member": "HF₂⁻", "ωB97M-V": -59.6, "PBE0-D3(BJ)": -40.2, "r²SCAN-D4": -64.4, "LC-ωPBE-D3(BJ)": -47.7, "ωB97M-V in C-PCM": -121.0}, {"member": "HF with H₃O⁺", "ωB97M-V": -182.5, "PBE0-D3(BJ)": -146.7, "r²SCAN-D4": -166.5, "LC-ωPBE-D3(BJ)": -168.0, "ωB97M-V in C-PCM": -227.2}, {"member": "H₃PO₄", "ωB97M-V": -138.9, "PBE0-D3(BJ)": -124.6, "r²SCAN-D4": -137.3, "LC-ωPBE-D3(BJ)": -135.6, "ωB97M-V in C-PCM": -172.5}, {"member": "HCl", "ωB97M-V": -112.3, "PBE0-D3(BJ)": -90.1, "r²SCAN-D4": -104.0, "LC-ωPBE-D3(BJ)": -104.1, "ωB97M-V in C-PCM": -173.2}, {"member": "H₂O₂, keeping its O–O bond", "ωB97M-V": -54.0, "PBE0-D3(BJ)": -37.5, "r²SCAN-D4": -70.3, "LC-ωPBE-D3(BJ)": -41.7, "ωB97M-V in C-PCM": -90.8}], "agreement": {"margin": 4.0, "all methods": {"on_each_member's_sign": {"agree": 7, "disagree": 0}, "on_each_pair's_order": {"agree": 18, "disagree": 2, "too_close_to_tell": 1}}, "PBE0-D3(BJ) against ωB97M-V": {"on_each_member's_sign": {"agree": 7, "disagree": 0}, "on_each_pair's_order": {"agree": 20, "disagree": 0, "too_close_to_tell": 1}, "mean_difference": 21.1, "mean_absolute_difference_as_percent_of_the_mean_size": 21.7, "mean_absolute_difference_in_changes_between_members_as_percent_of_their_mean_size": 14.2}, "r²SCAN-D4 against ωB97M-V": {"on_each_member's_sign": {"agree": 7, "disagree": 0}, "on_each_pair's_order": {"agree": 20, "disagree": 1}, "mean_difference": -0.0857, "mean_absolute_difference_as_percent_of_the_mean_size": 8.9, "mean_absolute_difference_in_changes_between_members_as_percent_of_their_mean_size": 21.7}, "LC-ωPBE-D3(BJ) against ωB97M-V": {"on_each_member's_sign": {"agree": 7, "disagree": 0}, "on_each_pair's_order": {"agree": 21, "disagree": 0}, "mean_difference": 9.99, "mean_absolute_difference_as_percent_of_the_mean_size": 10.3, "mean_absolute_difference_in_changes_between_members_as_percent_of_their_mean_size": 6.8}, "ωB97M-V in C-PCM against ωB97M-V": {"on_each_member's_sign": {"agree": 7, "disagree": 0}, "on_each_pair's_order": {"agree": 19, "disagree": 1, "too_close_to_tell": 1}, "mean_difference": -47.5, "mean_absolute_difference_as_percent_of_the_mean_size": 49.0, "mean_absolute_difference_in_changes_between_members_as_percent_of_their_mean_size": 25.5}}}, {"quantity": "the free energy of the whole reaction with the neutral reagent, between separate molecules with no explicit water at 25 °C, in kJ/mol", "methods_and_checks": ["Each cluster is a free molecule, whose name gives the bond that breaks after a dash, or as atoms 1 and 2 of its SMILES, and one step's rate isn't a film's etch rate. The functionals' values are def2-TZVPD single points by PySCF 2.15.1, in SMD water unless another continuum is named, on B3LYP-D4's structures, which a learned potential proposed, and with B3LYP-D4's vibrations. Any CCSD(T) is Psi4 1.11's DLPNO, with MP2's correction to the basis limit and ωB97M-V's solvation. The separate reactants are the cluster alone, and the etchant with its waters, each at 1 mol/L but for water, which is pure.", "Against eight measured equilibria, ωB97M-V's net reactions are 28 kJ/mol (109%) too favourable for the four in which HF replaces a borate's OH, and 6 (47%) off on average for the rest.", {"for": ["HF"], "about": "Against the NBS tables (Wagman et al., J. Phys. Chem. Ref. Data 11, Suppl. 2, 1982), ωB97M-V in SMD hydrates a lone HF 14 kJ/mol (43%) too weakly, and a water 4 kJ/mol (16%) too strongly, which by itself makes the side with HF too high."}], "members": [{"member": "HF", "note": "The form of [OH][Y]([OH])(<-[OH2])[O][Y](<-[OH2])([F])[F] that is used has OH(Y) and OH(Y)(Y) in place of the named form's O(Y)(Y) and OH₂(Y), since none was found that is clearly lower by ωB97M-V.", "ωB97M-V": -35.1, "PBE0-D3(BJ)": -28.3, "r²SCAN-D4": -32.6, "LC-ωPBE-D3(BJ)": -34.5, "CCSD(T)": -33.4, "ωB97M-V in C-PCM": -21.1}, {"member": "H₃PO₄", "note": "The form of [OH][Y]([OH])(<-[OH2])[O][Y](<-[OH2])([F])[F] that is used has OH(Y) and OH(Y)(Y) in place of the named form's O(Y)(Y) and OH₂(Y), since none was found that is clearly lower by ωB97M-V.", "ωB97M-V": -25.3, "PBE0-D3(BJ)": -20.7, "r²SCAN-D4": -20.8, "LC-ωPBE-D3(BJ)": -24.7, "CCSD(T)": -27.0, "ωB97M-V in C-PCM": -8.0}, {"member": "HCl", "note": "The form of [OH][Y]([OH])(<-[OH2])[O][Y](<-[OH2])([F])[F] that is used has OH(Y) and OH(Y)(Y) in place of the named form's O(Y)(Y) and OH₂(Y), since none was found that is clearly lower by ωB97M-V.", "ωB97M-V": -36.9, "PBE0-D3(BJ)": -33.0, "r²SCAN-D4": -33.2, "LC-ωPBE-D3(BJ)": -31.6, "CCSD(T)": -37.9, "ωB97M-V in C-PCM": -23.8}, {"member": "H₂O₂, keeping its O–O bond", "note": "The form of [OH][Y]([OH])(<-[OH2])[O][Y](<-[OH2])([F])[F] that is used has OH(Y) and OH(Y)(Y) in place of the named form's O(Y)(Y) and OH₂(Y), since none was found that is clearly lower by ωB97M-V.", "ωB97M-V": 22.1, "PBE0-D3(BJ)": 29.8, "r²SCAN-D4": 21.4, "LC-ωPBE-D3(BJ)": 29.3, "CCSD(T)": 18.5, "ωB97M-V in C-PCM": 26.5}], "agreement": {"margin": 4.0, "all methods": {"on_each_member's_sign": {"agree": 4, "disagree": 0}, "on_each_pair's_order": {"agree": 5, "disagree": 0, "too_close_to_tell": 1}}, "PBE0-D3(BJ) against ωB97M-V": {"on_each_member's_sign": {"agree": 4, "disagree": 0}, "on_each_pair's_order": {"agree": 5, "disagree": 0, "too_close_to_tell": 1}, "mean_difference": 5.75, "mean_absolute_difference_as_percent_of_the_mean_size": 19.3, "mean_absolute_difference_in_changes_between_members_as_percent_of_their_mean_size": 7.3}, "r²SCAN-D4 against ωB97M-V": {"on_each_member's_sign": {"agree": 4, "disagree": 0}, "on_each_pair's_order": {"agree": 5, "disagree": 0, "too_close_to_tell": 1}, "mean_difference": 2.5, "mean_absolute_difference_as_percent_of_the_mean_size": 9.5, "mean_absolute_difference_in_changes_between_members_as_percent_of_their_mean_size": 9.0}, "LC-ωPBE-D3(BJ) against ωB97M-V": {"on_each_member's_sign": {"agree": 4, "disagree": 0}, "on_each_pair's_order": {"agree": 5, "disagree": 0, "too_close_to_tell": 1}, "mean_difference": 3.42, "mean_absolute_difference_as_percent_of_the_mean_size": 11.5, "mean_absolute_difference_in_changes_between_members_as_percent_of_their_mean_size": 13.1}, "CCSD(T) against ωB97M-V": {"on_each_member's_sign": {"agree": 4, "disagree": 0}, "on_each_pair's_order": {"agree": 5, "disagree": 0, "too_close_to_tell": 1}, "mean_difference": -1.15, "mean_absolute_difference_as_percent_of_the_mean_size": 6.7, "mean_absolute_difference_in_changes_between_members_as_percent_of_their_mean_size": 8.9}, "ωB97M-V in C-PCM against ωB97M-V": {"on_each_member's_sign": {"agree": 4, "disagree": 0}, "on_each_pair's_order": {"agree": 5, "disagree": 0, "too_close_to_tell": 1}, "mean_difference": 12.2, "mean_absolute_difference_as_percent_of_the_mean_size": 40.9, "mean_absolute_difference_in_changes_between_members_as_percent_of_their_mean_size": 21.2}}}]}